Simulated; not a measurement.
{"material": "amorphous SiO₂/largely crystalline HfO₂ with an oxide layer of 75% Ac and 25% Sr", "family": "dipole layers between amorphous silica and largely crystalline hafnia", "design": {"dopant": "Ac", "codopant": "Sr", "share": 25}, "added_cations_1e14_per_cm2": {"Ac": 5.44, "Sr": 1.81}, "method": "Learned potentials made this structure. NEP89 quenched the two films, and PET-MAD relaxed them, and then, with every mass set to 25 u, melted the middle of the stack at 5000 K, held it at 3200 K for 4.5 ps, cooled it to 1400 K in 9 ps and then to 100 K, and relaxed it. r²SCAN at 500 eV (PAW, Γ point, dipole correction) then relaxed it for up to 12 steps, towards 0.12 eV/Å. Atoms tagged 0 stayed where the potentials put them, and those tagged 2 moved as one body. The undoped stacks' and crystalline oxides' values were calculated beforehand in the DFT code, with the same PAW files. A threshold shift is the vacuum step of a blank, which is the same stack with a layer of HfO₂, less this stack's.", "check_against_measurements": "This method missed its check: for six elements, differences between mean shifts were 0.32 V off, where 0.25 was allowed and predicting no change gives 0.44. That supports a large change's direction, and not its size. The other quantities are unchecked. No measured shift was compared for Ac. Measured with Sr alone, in other stacks: the most negative of five caps of unknown dose (Kirsch et al., Applied Physics Letters, 2008), whose shifts were 0.25 to 0.6 V in size (Sivasubramani et al., VLSI Symposium 2007).", "limits": "There is no silicon channel, gate metal or fixed charge, and the layer was put at the interface by hand. The potentials have no explicit long-range electrostatics. PET-MAD's energies favour large dipoles more than r²SCAN's do, so it probably exaggerates differences between layers. The slab's free faces can set its gap. The melt's height is fixed by an assumed volume for each oxide, which the added thickness mostly repeats.", "note": "This is one small glass. Its step scatters from glass to glass by 0.6 to 1.2 V, depending on the layer, so only the mean of many is a prediction. A state's shares are as the DFT code divides it among the atoms, and another division would give other shares.", "zero_of_the_shifts": "The blank only adds HfO₂ to HfO₂, which should shift nothing, yet its vacuum step lies 0.26 ± 0.05 V from that of the stack with no layer, for an unknown cause. So the zero of these shifts is unsure by about that much, and those from the blank were mostly more negative than the measured ones.", "threshold_shift_of_all_cells_V": {"mean": -0.721, "standard_error": 0.079, "cells": 128, "mean_from_the_stack_with_no_layer": -0.456}, "r2SCAN": {"vacuum_step_hafnia_less_silica_eV": -0.284, "slab_gap_eV": 3.235, "highest_filled_state_shares": {"Si": 0.0, "O": 0.91, "Hf": 0.01, "Ac": 0.07, "Sr": 0.01}, "lowest_empty_state_shares": {"Si": 0.1, "O": 0.63, "Hf": 0.01, "Ac": 0.06, "Sr": 0.2}, "threshold_shift_V": -1.495, "largest_force_left_eV_per_angstrom": 0.097, "dopants": {"Ac": {"effective_coordination_number": 5.78, "oxygen_bond_angstrom": 2.535, "share_of_its_oxygens_on_Si": 0.19, "share_of_its_oxygens_on_Hf": 0.71}, "Sr": {"effective_coordination_number": 4.18, "oxygen_bond_angstrom": 2.486, "share_of_its_oxygens_on_Si": 0.75, "share_of_its_oxygens_on_Hf": 0.0}}, "Si_O_Si_bridges": 46, "oxygens_on_one_Si": 5, "O_O_bonds": 0}, "structure_from_the_learned_potentials": {"cell_angstrom": [10.5, 10.5, 30.0], "elements": "Si O O Si O O O O O O O O O O Si O O O O Si O Si O Si O O O Si O O Si O Si Si O O O O O Si O O Si Si Si Si Si O O O O O O Si Si O O O Si Si Si Si O O O O O O Si Si O O O O O Hf O O Hf Hf O O O Hf Hf O Hf O Hf O O Hf O O O O O O O O O O Hf Hf O Hf O Hf Hf Hf O O Hf O O O O O O O O Hf O O O O O O Hf O O Hf O Hf Hf O Hf O Hf Hf Hf O O O Ac Ac O O Ac Sr Ac O O O Sr O O O Ac O O O Ac", "tags": "0110000011001011011111110101001001100110111010111110011011000011000001101222211212122212221112222212212111211111211122111211212112221111222121221111111111111111111", "positions_angstrom": [[5.218, 5.362, 8.134], [0.746, 6.264, 12.114], [9.018, 3.4, 9.643], [4.324, 3.213, 6.245], [1.137, 1.319, 6.061], [6.629, 0.207, 6.264], [0.399, 10.289, 8.215], [4.559, 6.758, 7.575], [3.262, 4.142, 10.119], [1.862, 0.656, 12.566], [2.836, 3.386, 5.604], [2.194, 7.564, 6.791], [0.695, 8.071, 10.141], [7.838, 1.337, 8.381], [1.934, 3.504, 9.446], [9.345, 6.023, 10.26], [4.456, 1.588, 6.374], [9.055, 9.42, 9.821], [5.811, 8.03, 13.142], [1.047, 9.851, 13.185], [5.273, 5.619, 9.728], [4.296, 9.915, 9.554], [3.182, 0.403, 10.177], [6.575, 3.459, 11.994], [0.028, 6.51, 5.643], [10.089, 10.24, 12.47], [10.154, 7.907, 7.796], [10.273, 7.097, 11.098], [5.563, 3.87, 5.369], [4.366, 4.037, 7.668], [2.653, 1.337, 11.341], [4.326, 9.26, 6.423], [7.028, 4.199, 6.071], [9.719, 4.826, 9.227], [9.199, 8.028, 11.879], [3.38, 8.829, 8.787], [7.637, 2.713, 6.279], [5.182, 9.304, 10.756], [4.065, 1.837, 14.723], [1.472, 2.885, 6.34], [3.347, 6.325, 11.67], [7.394, 9.83, 12.052], [5.861, 9.337, 12.245], [0.607, 7.782, 6.473], [2.178, 6.851, 12.758], [0.201, 0.11, 6.594], [8.884, 9.744, 11.429], [5.299, 4.532, 11.997], [3.879, 2.087, 12.057], [7.963, 4.09, 12.472], [6.119, 2.437, 13.213], [1.792, 2.91, 7.931], [9.182, 0.542, 6.282], [4.241, 5.187, 10.921], [8.018, 2.068, 9.802], [9.522, 5.233, 7.692], [6.677, 2.69, 10.534], [1.576, 2.354, 10.608], [10.381, 8.952, 9.028], [7.81, 1.194, 6.779], [5.103, 0.162, 6.816], [3.623, 8.076, 7.362], [0.787, 4.616, 9.583], [8.76, 1.13, 10.894], [5.194, 0.178, 8.423], [0.514, 9.245, 5.759], [6.644, 5.122, 7.366], [0.252, 3.848, 5.867], [9.777, 5.136, 6.105], [4.756, 1.532, 13.331], [2.511, 6.329, 14.224], [8.309, 4.967, 5.383], [0.015, 1.718, 20.092], [5.458, 8.452, 22.806], [5.46, 5.733, 22.622], [1.962, 6.987, 24.203], [1.961, 5.734, 22.622], [3.692, 4.809, 20.826], [8.96, 5.236, 20.5], [5.456, 1.732, 24.195], [7.173, 9.782, 20.988], [3.706, 0.439, 24.56], [3.717, 1.991, 20.588], [7.207, 9.569, 23.092], [0.209, 4.324, 23.109], [1.956, 3.207, 22.813], [3.741, 8.717, 18.705], [7.205, 2.879, 24.629], [8.955, 1.732, 24.198], [8.958, 3.21, 22.816], [9.024, 9.458, 19.064], [3.68, 3.449, 18.943], [5.538, 9.854, 18.893], [7.207, 8.133, 24.625], [1.952, 0.483, 22.608], [8.962, 5.738, 22.628], [8.955, 0.485, 22.609], [1.96, 8.454, 22.805], [7.618, 6.561, 19.661], [0.206, 2.878, 24.631], [5.456, 0.481, 22.608], [10.386, 6.765, 20.225], [3.708, 4.322, 23.102], [1.946, 0.817, 20.366], [0.269, 4.413, 21.06], [5.623, 5.655, 20.377], [3.71, 8.135, 24.624], [1.767, 5.725, 20.53], [6.895, 1.785, 17.682], [0.216, 3.097, 18.231], [7.254, 8.097, 17.373], [5.299, 4.667, 18.74], [5.459, 6.985, 24.204], [6.34, 6.094, 15.388], [5.217, 7.535, 19.82], [7.188, 0.303, 16.473], [7.205, 0.437, 24.564], [3.712, 5.69, 24.576], [0.235, 7.844, 17.447], [3.71, 9.921, 20.793], [3.343, 3.741, 16.893], [3.709, 9.57, 23.088], [7.159, 4.449, 21.05], [2.092, 2.058, 18.658], [7.209, 5.69, 24.582], [2.281, 7.445, 19.579], [8.959, 8.456, 22.814], [0.289, 9.796, 20.976], [9.003, 0.474, 20.484], [5.459, 3.206, 22.81], [0.216, 5.691, 24.585], [1.955, 1.732, 24.196], [9.063, 4.085, 18.899], [5.316, 0.704, 20.392], [7.034, 8.487, 19.307], [1.856, 8.494, 12.741], [0.21, 9.572, 23.09], [0.204, 0.437, 24.565], [8.961, 6.989, 24.21], [0.438, 8.464, 19.321], [7.208, 4.324, 23.107], [1.898, 9.914, 18.848], [3.706, 2.879, 24.625], [0.213, 8.135, 24.624], [8.315, 5.774, 16.915], [9.298, 9.487, 16.254], [10.375, 1.514, 17.113], [7.05, 3.428, 16.614], [5.464, 8.432, 15.743], [7.72, 6.553, 13.299], [5.135, 4.12, 15.464], [8.926, 7.386, 15.203], [3.763, 9.772, 16.904], [3.926, 7.266, 17.279], [10.004, 2.657, 12.12], [5.046, 1.887, 18.408], [7.433, 1.469, 19.632], [1.849, 4.626, 18.877], [1.864, 6.069, 16.627], [0.082, 4.486, 16.75], [5.075, 10.46, 13.156], [0.9, 10.06, 14.761], [2.352, 1.011, 16.418]]}, "structure_after_r2SCAN": {"cell_angstrom": [10.5, 10.5, 30.0], "elements": "Si O O Si O O O O O O O O O O Si O O O O Si O Si O Si O O O Si O O Si O Si Si O O O O O Si O O Si Si Si Si Si O O O O O O Si Si O O O Si Si Si Si O O O O O O Si Si O O O O O Hf O O Hf Hf O O O Hf Hf O Hf O Hf O O Hf O O O O O O O O O O Hf Hf O Hf O Hf Hf Hf O O Hf O O O O O O O O Hf O O O O O O Hf O O Hf O Hf Hf O Hf O Hf Hf Hf O O O Ac Ac O O Ac Sr Ac O O O Sr O O O Ac O O O Ac", "tags": "0110000011001011011111110101001001100110111010111110011011000011000001101222211212122212221112222212212111211111211122111211212112221111222121221111111111111111111", "positions_angstrom": [[5.218, 5.362, 8.134], [0.7, 6.226, 12.035], [9.001, 3.394, 9.573], [4.324, 3.213, 6.245], [1.137, 1.319, 6.061], [6.629, 0.207, 6.264], [0.399, 10.289, 8.215], [4.559, 6.758, 7.575], [3.268, 4.053, 10.089], [1.889, 0.55, 12.571], [2.836, 3.386, 5.604], [2.194, 7.564, 6.791], [0.678, 8.07, 10.132], [7.838, 1.337, 8.381], [1.893, 3.462, 9.476], [9.302, 6.02, 10.21], [4.456, 1.588, 6.374], [9.017, 9.415, 9.748], [5.763, 7.944, 12.913], [1.036, 9.719, 13.075], [5.278, 5.583, 9.719], [4.285, 9.929, 9.538], [3.192, 0.424, 10.174], [6.559, 3.354, 11.932], [0.028, 6.51, 5.643], [10.127, 10.187, 12.319], [10.154, 7.907, 7.796], [10.225, 7.082, 11.058], [5.563, 3.87, 5.369], [4.366, 4.037, 7.668], [2.622, 1.32, 11.358], [4.326, 9.26, 6.423], [7.028, 4.199, 6.071], [9.716, 4.801, 9.226], [9.134, 8.019, 11.792], [3.38, 8.829, 8.787], [7.637, 2.713, 6.279], [5.234, 9.288, 10.646], [4.115, 1.75, 14.711], [1.472, 2.885, 6.34], [3.322, 6.255, 11.557], [7.383, 9.852, 12.025], [5.855, 9.312, 12.143], [0.607, 7.782, 6.473], [2.158, 6.746, 12.646], [0.201, 0.11, 6.594], [8.852, 9.736, 11.356], [5.301, 4.454, 11.958], [3.82, 2.093, 12.093], [7.976, 3.953, 12.36], [6.155, 2.281, 13.092], [1.792, 2.91, 7.931], [9.182, 0.542, 6.282], [4.239, 5.103, 10.887], [8.036, 2.072, 9.795], [9.522, 5.233, 7.692], [6.641, 2.646, 10.444], [1.519, 2.324, 10.642], [10.381, 8.952, 9.028], [7.81, 1.194, 6.779], [5.103, 0.162, 6.816], [3.623, 8.076, 7.362], [0.792, 4.621, 9.556], [8.761, 1.12, 10.884], [5.194, 0.178, 8.423], [0.514, 9.245, 5.759], [6.644, 5.122, 7.366], [0.252, 3.848, 5.867], [9.777, 5.136, 6.105], [4.766, 1.463, 13.3], [2.494, 6.131, 14.068], [8.309, 4.967, 5.383], [-0.38, 1.458, 19.714], [5.096, 8.197, 22.448], [5.098, 5.478, 22.264], [1.6, 6.732, 23.845], [1.599, 5.479, 22.264], [3.332, 4.538, 20.475], [8.608, 4.978, 20.145], [5.094, 1.477, 23.837], [6.806, 9.537, 20.638], [3.345, 0.184, 24.202], [3.353, 1.702, 20.281], [6.846, 9.315, 22.734], [-0.153, 4.07, 22.751], [1.594, 2.952, 22.455], [3.424, 8.381, 18.352], [6.843, 2.624, 24.271], [8.593, 1.477, 23.84], [8.596, 2.955, 22.458], [8.692, 9.219, 18.742], [3.268, 3.179, 18.665], [5.215, 9.556, 18.513], [6.845, 7.879, 24.268], [1.59, 0.228, 22.25], [8.6, 5.483, 22.27], [8.593, 0.23, 22.251], [1.598, 8.199, 22.447], [7.269, 6.296, 19.332], [-0.156, 2.624, 24.273], [5.095, 0.226, 22.25], [10.048, 6.539, 20.001], [3.346, 4.067, 22.744], [1.559, 0.531, 20.023], [-0.094, 4.146, 20.722], [5.279, 5.373, 19.99], [3.348, 7.88, 24.266], [1.385, 5.467, 20.19], [6.413, 1.456, 17.26], [-0.127, 2.836, 17.829], [7.027, 7.85, 17.06], [4.898, 4.389, 18.349], [5.097, 6.731, 23.846], [6.207, 5.936, 15.029], [4.894, 7.258, 19.501], [6.798, -0.008, 16.035], [6.843, 0.182, 24.206], [3.35, 5.436, 24.219], [-0.212, 7.489, 17.217], [3.368, 9.63, 20.444], [2.837, 3.451, 16.65], [3.347, 9.315, 22.73], [6.808, 4.173, 20.689], [1.699, 1.797, 18.388], [6.847, 5.436, 24.224], [1.915, 7.128, 19.156], [8.597, 8.202, 22.456], [-0.073, 9.562, 20.642], [8.617, 0.241, 20.114], [5.097, 2.951, 22.452], [-0.146, 5.436, 24.227], [1.593, 1.477, 23.838], [8.779, 3.897, 18.518], [4.941, 0.404, 20.02], [6.721, 8.222, 18.96], [1.901, 8.398, 12.641], [-0.152, 9.317, 22.732], [-0.158, 0.182, 24.207], [8.599, 6.734, 23.852], [0.089, 8.2, 19.024], [6.846, 4.069, 22.749], [1.552, 9.63, 18.524], [3.344, 2.625, 24.268], [-0.149, 7.88, 24.266], [8.108, 5.571, 16.559], [9.027, 9.279, 15.957], [10.077, 1.267, 16.683], [6.71, 3.143, 16.347], [5.253, 8.259, 15.439], [7.578, 6.386, 13.028], [4.75, 4.179, 15.456], [8.81, 7.19, 14.847], [3.431, 9.429, 16.597], [3.703, 6.908, 16.978], [9.885, 2.436, 12.507], [4.572, 1.578, 18.046], [7.054, 1.186, 19.191], [1.429, 4.361, 18.564], [1.517, 5.85, 16.392], [-0.217, 4.167, 16.293], [4.998, 10.381, 13.043], [0.777, 9.83, 14.632], [2.204, 0.826, 16.183]]}, "run_times": ["melt and quench of 2 cells with the learned potential PET-MAD, 64 runs (163 atoms): 2,123 to 6,211 s each on 4 vCPUs (AMD EPYC, Intel Xeon).", "r²SCAN relaxation, 128 runs (163 atoms): 343 to 2,501 s each on 16 vCPUs (AMD EPYC, Intel Xeon).", "HSE06 single point, 4 runs (163 atoms): 776 to 2,224 s each on 16 vCPUs (AMD EPYC, Intel Xeon)."]}